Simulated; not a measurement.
{"formula": "SiC", "space_group": "R3m", "property": "orbital make-up of the electronic states", "method": {"name": "r²SCAN, with Löwdin's projections of the states", "program": "our DFT code", "known_error": "In our tests on 61 crystals, our DFT code and VASP agreed within 0.05 eV on a centre and 1 point on a share nine times in ten, but another choice of orbitals often changes a share by 10 to 60% of itself, and typically moves a centre by 0.1 eV, or by 0.3 for an early metal's d and 0.7 for a metal's p."}, "notes": ["Our DFT code projects the states on free atoms' orbitals, made orthogonal by Löwdin's method, and our own script averages over energy, so counts and shares are approximate.", "A shell's centre is the mean energy of the middle 80% of its filled states, over all its element's atoms, and its marks are the means around their 10% and 90% points. Its count includes its share of the bonds, so a formally empty shell has one too.", "Energies are from the valence-band top, and states are counted down to −17 eV. A shell may have gaps between its marks, so its centre is a mean and needn't be a level. Weight in a distant band can pull a mark far out, and the centre too.", "The shares of the highest filled and the lowest empty state are means over any states that are degenerate with them. Those within 0.3 eV can differ, since a flatter band nearby can outweigh that state.", "The remaining notes are on the crystal's structure and ground state.", "The gap in r²SCAN is typically 20 to 30% too narrow, by our tests."], "caution": "Some of these results are doubtful; see the notes after them.", "structure": {"cell": {"a": 3.078, "c": 68.004}, "sites": [["Si", "3a", 0, 0, 0], ["Si", "3a", 0, 0, 0.0741], ["Si", "3a", 0, 0, 0.1482], ["Si", "3a", 0, 0, 0.2223], ["Si", "3a", 0, 0, 0.2963], ["Si", "3a", 0, 0, 0.4445], ["Si", "3a", 0, 0, 0.5926], ["Si", "3a", 0, 0, 0.7037], ["Si", "3a", 0, 0, 0.8519], ["C", "3a", 0, 0, 0.0278], ["C", "3a", 0, 0, 0.1019], ["C", "3a", 0, 0, 0.1759], ["C", "3a", 0, 0, 0.25], ["C", "3a", 0, 0, 0.3241], ["C", "3a", 0, 0, 0.4723], ["C", "3a", 0, 0, 0.6205], ["C", "3a", 0, 0, 0.7316], ["C", "3a", 0, 0, 0.8797]], "relaxed_in": "r²SCAN", "starting_structure": "a measured one from the Crystallography Open Database"}, "values": {"filled_shells": {"Si 3p": {"electrons_per_atom": 2.0, "centre_eV": null, "lower_mark_eV": null, "upper_mark_eV": -1.7}, "C 2p": {"electrons_per_atom": 3.8, "centre_eV": -3.68, "lower_mark_eV": -7.7, "upper_mark_eV": -1.1}}, "shares_within_0.3_eV_of_the_valence_band_top_percent": {"C 2p": 89, "Si 3p": 7, "the rest": 4}, "shares_within_0.3_eV_of_the_conduction_band_bottom_percent": {"Si 3p": 48, "C 2p": 7, "the rest": 45}, "shares_of_the_highest_filled_state_percent": {"C 2p": 92, "Si 3p": 4, "the rest": 4}, "shares_of_the_lowest_empty_state_percent": {"Si 3p": 49, "C 2p": 5, "the rest": 46}}, "ground_state": {"method": "r²SCAN", "program": "our DFT code", "energy_above_hull_meV_per_atom": 0, "magnetic_order": "none"}, "notes_on_the_results": {"notes": ["Part of Si 3p lies far down, among the s bands, which pull its lower mark down to −13.2 eV, and can pull its centre too, which comes out at −6.20 eV, so neither is given as a value.", "The rest of the states lies in shells that aren't named, such as most elements' outer s, or in no orbital, as between the atoms. At the conduction-band bottom it is so large that the named shells are a poor description.", "The remaining notes are on the crystal's structure and ground state.", "Another structure of this formula is level with the crystal within the error of its estimate. The estimate rests on a stored DFT result in VASP's r²SCAN, shifted by a fit to the scale of our DFT code's r²SCAN. Only the shift depends on a structure that a learned potential relaxed."]}, "run_times": {"this_property": ["Our DFT code, r²SCAN single point with density of states (18 atoms, 10×10×10 k-mesh, 21×21×21 k-mesh for the density of states): 87 s on 16 vCPUs (AMD EPYC)."]}}